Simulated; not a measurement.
{"formula": "ZrRu5Ga4", "space_group": "P4/mmm", "property": "magnetic ground state among collinear orders", "method": {"name": "r²SCAN", "program": "dft", "known_error": "On metals with no moment on V to Ni or in an f shell in our tests, it told rightly whether a magnet has a net moment or is an antiferromagnet in 4 of 7, gave moments to 7 of 18 that have no magnetic order, and made weak magnets' moments several times too large. Its competing phases and elements may have used any of our builds. Put on one zero, their energies agreed within 0.13 meV per atom in nine of ten, but about one magnetic run in fifty ended in another state."}, "notes": ["The moments are spins alone, and a site's is that within a sphere whose radius is about 0.4 of its atom's shortest bond.", "A label such as Ru1 counts that element's sites, in the structure's order."], "caution": "Some of these results are doubtful; see the notes after them.", "structure": {"cell": {"a": 3.089, "c": 14.969}, "sites": [["Zr", "1a", 0, 0, 0], ["Ru", "1d", 0.5, 0.5, 0.5], ["Ru", "2h", 0.5, 0.5, 0.1105], ["Ru", "2h", 0.5, 0.5, 0.3048], ["Ga", "2g", 0, 0, 0.2076], ["Ga", "2g", 0, 0, 0.402]], "relaxed_in": "r²SCAN", "starting_structure": "a calculated one from the Alexandria database"}, "values": {"magnetic_order": "ferromagnetic", "kind_of_order_is_decided_in_this_method": false, "net_moment_μB_per_formula_unit": 0.8, "magnetisation_T": 0.065, "site_moments_μB": {"Ru1": 0.34, "Ru3": 0.19}, "spin_polarisation_at_fermi_level_percent": -24, "list_of_orders": [{"order": "parallel spins", "energy_meV_per_magnetic_atom": 0}, {"order": "spins opposed in all of the Ru3–Ru3 pairs at 9.13 Å", "energy_meV_per_magnetic_atom": 0.4}, {"order": "no moments", "energy_meV_per_magnetic_atom": 2.2}]}, "ground_state": {"method": "r²SCAN", "program": "dft", "energy_above_hull_meV_per_atom": 73}, "notes_on_the_results": {"notes": ["By their coarse meshes of k-points, the list's energies can be several meV off.", "The polarisation is averaged over about 0.1 eV, and is negative since it favours the minority spin.", "The magnetic order is undecided, since the lowest states are too close to rank with confidence. One of them has opposed spins and no net moment, and the values are for another. DFT often gives a metal weak moments that the real one lacks, so this one's may not be real.", "This is the lowest state found from 14 collinear starts. The list's distances and energies, per magnetic atom, are from rougher runs with fewer k-points, on the structure relaxed from parallel spins. With the full k-points, and relaxed only where that promised a gain, the best other state lies 0.7 meV per magnetic atom higher. The atoms that count as magnetic here are 3/5 of the Ru.", "The ground state leaves out spin–orbit coupling, which is strong on Ru, and can change or remove the moments, and with them the order and any gap."]}}